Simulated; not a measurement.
{"formula": "Tl3NdSb2Se6", "space_group": "C2/m", "property": "relaxed structure and formation energy", "method": {"name": "r²SCAN+rVV10", "program": "our DFT code"}, "notes": ["A learned potential took the relaxation's first steps, and DFT finished it. No distortion of lower symmetry was looked for, except any that an order of spins or orbitals brings, so the crystal may be unstable against one.", "The values with spin–orbit coupling rest on a further run, with no atom moved. All the others leave it out. In our tests on six compounds, our DFT code and VASP differed by 0.01 eV per atom on average in the coupling's effect on the formation energy.", "The hull is built from a list of measured and predicted phases of these elements, in the same method. Most of those were relaxed by a learned potential and then loosely by DFT, which in a few left the potential's cell as it was.", "A label such as Tl1 counts that element's sites, in the structure's order.", "Our list of phases has no other structure of this formula, so none was compared.", "Nd is calculated as trivalent, with its 4f electrons held in the core, so their moment and levels are left out. Its PAW file is pslibrary's, regenerated with an added f projector that was set by agreement with VASP.", "Holding 4f in the core leaves false steps in formation energy from one lanthanide to the next. The energy above the hull mostly cancels these steps. A frozen 4f shell overstates the lanthanides' contraction. In our r²SCAN tests against measured cells, insulators' volumes were typically 2% too large with Pr or Nd and 1 to 2% too small with Dy to Tm, against 0.5% too large with Y, La or Lu.", "Without spin–orbit coupling, a narrow gap in r²SCAN+rVV10 of a compound of Sb, Te, Hg or Tl can be too wide as well as too narrow.", "With spin–orbit coupling a gap in r²SCAN+rVV10 is usually too narrow, so it needn't be nearer the real one than the gap without.", "Its values with spin–orbit coupling are our DFT code's without it, plus the changes that VASP finds in r²SCAN, since our DFT code can't add it with our PAW files that hold 4f electrons in the core."], "values": {"formation_energy_eV_per_atom": -0.78, "energy_above_hull_meV_per_atom": 8, "band_gap_eV": 0.9, "gap_is_direct": false, "least_direct_gap_eV": 1.09, "density_g_per_cm3": 7.04, "volume_Å3_per_atom": 28.97, "magnetic_order_without_4f_moments": "none", "formation_energy_with_spin_orbit_eV_per_atom": -0.748, "band_gap_with_spin_orbit_eV": 0.75, "least_direct_gap_with_spin_orbit_eV": 0.95, "dimensions_of_bonding": 3, "is_polar": false, "nearest_neighbours_Å": {"Sb–Se": 2.87, "Nd–Se": 2.95, "Tl–Se": 3.23}, "neighbours": {"Tl1": "6 Se (2 at 3.23 and 4 at 3.27 Å) [TlSe₆ octahedron, angles 79 to 101°]", "Tl2": "6 Se (2 at 3.24, 2 at 3.27 and 2 at 3.28 Å) [TlSe₆ octahedron, angles 79 to 102°]", "Nd": "6 Se (2 at 2.95 and 4 at 2.96 Å) [NdSe₆ octahedron, angles 86 to 94°]", "Sb": "6 Se (2 at 2.87, 2 at 2.89 and 2 at 2.90 Å) [SbSe₆ octahedron, angles 86 to 92°]", "Se1": "2 Sb at 2.87 Å, 1 Nd at 2.95 Å and 3 Tl (1 at 3.23 and 2 at 3.27 Å)", "Se2": "2 Sb at 2.89 and 2.90 Å, 1 Nd at 2.96 Å and 3 Tl (1 at 3.24, 1 at 3.27 and 1 at 3.28 Å)"}, "lowest_mixture_of_other_formulas": [{"formula": "TlSbSe2", "space_group": "P2_1/m", "share_of_atoms": 0.667, "formation_energy_eV_per_atom": -0.389, "structure_is_from": "the Materials Project"}, {"formula": "TlNdSe2", "space_group": "R-3m", "share_of_atoms": 0.333, "formation_energy_eV_per_atom": -1.585, "structure_is_from": "the Materials Project"}], "energy_above_that_mixture_meV_per_atom": 8}, "structure": {"cell": {"a": 7.293, "b": 12.608, "c": 7.941, "beta": 107.76}, "sites": [["Tl", "2a", 0, 0, 0], ["Tl", "4g", 0, 0.3369, 0], ["Nd", "2d", 0, 0.5, 0.5], ["Sb", "4h", 0, 0.1664, 0.5], ["Se", "4i", 0.228, 0, 0.7088], ["Se", "8j", 0.2421, 0.3298, 0.7138]], "relaxed_in": "r²SCAN+rVV10", "before_relaxation": {"source": "a calculated one from the Alexandria database", "space_group": "C2/m", "cell": {"a": 7.395, "b": 12.794, "c": 8.033, "beta": 107.84}, "sites": [["Tl", "2a", 0, 0, 0], ["Tl", "4g", 0, 0.3359, 0], ["Nd", "2d", 0, 0.5, 0.5], ["Sb", "4h", 0, 0.1663, 0.5], ["Se", "4i", 0.2283, 0, 0.707], ["Se", "8j", 0.2407, 0.33, 0.7107]]}}, "notes_on_the_results": {"notes": ["Through its 6 Se, each Tl shares edges with 6 Tl, 2 Nd and 4 Sb, and corners with 2 Nd and 4 Sb. Through its 6 Se, Nd shares edges with 6 Tl and 6 Sb, and corners with 6 Tl. Through its 6 Se, Sb shares edges with 6 Tl, 3 Nd and 3 Sb, and corners with 6 Tl.", "The formation energy is relative to hcp Tl, double hcp Nd, rhombohedral Sb and trigonal Se.", "No moments survive from a start with parallel spins.", "The band gap is indirect, from the zone-boundary point k = (0, 0, 0.5) to the zone-boundary point k = (0, 1, 0). The least direct gap lies at a point near k = (0, 0.96, 0). Here k is in the reciprocal axes of the conventional cell.", "In VASP's r²SCAN, the gap with spin–orbit coupling is 0.79 eV, against 0.94 eV without it. Its band edges weren't searched for again with spin–orbit coupling, so its gap with that may be too wide."], "on_the_method": {"known_error": "On compounds with a large volume per atom in our tests, it missed measured formation enthalpies by 0.06 eV per atom and volumes by 1.7% on average. Its competing phases and elements may have used any of our builds. Put on one zero, their energies agreed within 0.13 meV per atom in nine of ten, but about one magnetic run in fifty ended in another state."}}, "run_times": {"relaxation_and_ground_state": ["The learned potential PET-OMat, first guess at the structure, which DFT may not use (12 atoms): 13 s on 4 vCPUs (AMD EPYC).", "Our DFT code, r²SCAN+rVV10 single point (12 atoms, 24 k-points, spin-polarised): 25 s on 4 vCPUs (Intel Xeon).", "Our DFT code, r²SCAN+rVV10 single point (12 atoms, 192 k-points): 20 s on 16 vCPUs (Intel Xeon).", "Our DFT code, r²SCAN+rVV10 relaxation, 3 runs (12 atoms): from 11 s (5×5×5 k-mesh, 2 steps) to 21 s (4×4×4 k-mesh, 6 steps) on 16 vCPUs (Intel Xeon), summing to 49 s.", "Our DFT code, r²SCAN+rVV10 single point with band energies, 2 runs (12 atoms, 30 k-points): 9 s (bands at 39 k-points) and 13 s (bands at 70 k-points) on 16 vCPUs (Intel Xeon).", "Our DFT code, r²SCAN+rVV10 single point with band energies (12 atoms, 30 k-points, bands at 15 k-points): 20 s on 4 vCPUs (Intel Xeon)."]}}